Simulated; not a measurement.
{"formula": "RbSrAcCl6", "space_group": "P-31c", "property": "electric field gradients and quadrupole couplings", "method": {"name": "r²SCAN+rVV10", "program": "dft", "known_error": "In our tests on 74 crystals, 83 quadrupole couplings of various elements lay typically 10% from the measured ones, and within 25% four times in five, though small ones can be far off."}, "notes": ["The gradients are for atoms at rest. Vzz is the tensor's principal value of largest size. A coupling is the size of eQVzz/h, for the isotope's tabulated quadrupole moment Q (Stone, IAEA, INDC(NDS)-0833, 2021).", "We haven't compared a gradient at Ac with measurement, so the known error doesn't cover it.", "The values leave out spin–orbit coupling.", "The remaining notes are on the crystal's structure and ground state.", "The gap of a halide in r²SCAN+rVV10 is typically 25 to 35% too narrow, by our tests."], "values": {"sites": {"Rb": {"Vzz_1e21_V_per_m2": 1.73, "asymmetry": 0.0, "isotope": "87Rb", "quadrupole_coupling_size_MHz": 5.6, "highest_NQR_line_MHz": 2.8}, "Sr": {"Vzz_1e21_V_per_m2": 1.95, "asymmetry": 0.0, "isotope": "87Sr", "quadrupole_coupling_size_MHz": 14.4, "highest_NQR_line_MHz": 2.4}, "Ac": {"Vzz_1e21_V_per_m2": 12.3, "asymmetry": 0.0}, "Cl": {"Vzz_1e21_V_per_m2": -2.26, "asymmetry": 0.49, "Vzz_axis": "at 80° to its shortest bond (to Sr)", "isotope": "35Cl", "quadrupole_coupling_size_MHz": 4.46, "highest_NQR_line_MHz": 2.32}}}, "structure": {"cell": {"a": 7.675, "c": 12.765}, "sites": [["Rb", "2b", 0, 0, 0], ["Sr", "2c", "1/3", "2/3", 0.25], ["Ac", "2d", "2/3", "1/3", 0.25], ["Cl", "12i", 0, 0.3661, 0.6293]], "relaxed_in": "r²SCAN+rVV10", "starting_structure": "a calculated one from the Alexandria database"}, "ground_state": {"method": "r²SCAN+rVV10", "program": "dft", "energy_above_hull_meV_per_atom": 128, "magnetic_order": "none"}, "notes_on_the_results": {"notes": ["By Löwdin's projections, Cl's p orbital along the axis of Vzz holds 1.86 electrons, and the two across it 1.82 each on average. These counts move charge from anions to cations, so they compare only between sites with like neighbours, and to about 0.03 electron. In our tests an imbalance of under 0.2 electron followed the gradient poorly."]}, "run_times": {"this_property": ["r²SCAN+rVV10 single point with electric field gradients (18 atoms, 75 k-points): 32 s on 16 vCPUs (Intel Xeon).", "r²SCAN+rVV10 single point (18 atoms, 75 k-points): 22 s on 16 vCPUs (Intel Xeon).", "Together these used 14 vCPU-minutes."]}}